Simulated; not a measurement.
{"formula": "CsEu2Cl5", "space_group": "I4/mcm", "property": "band gap", "method": {"name": "HSE06, without phonons or spin–orbit coupling", "program": "our DFT code", "known_error": "In our tests on three rock-salt chalcogenides of divalent europium, HSE06's gap was 1 to 1.5 eV narrower than the measured one, and we have no test on its other compounds."}, "notes": ["With divalent europium this gap depends on the code: VASP's is usually about 0.3 eV narrower than our DFT code's.", "HSE06 with spin–orbit coupling isn't set up here for magnets.", "Coordinates of k are in the reciprocal axes of the conventional cell.", "The remaining notes are on the crystal's structure and ground state.", "r²SCAN can make the volume of a compound of divalent Eu 5% too small.", "r²SCAN puts europium's filled 4f states too high, so the real gap may be much wider than r²SCAN's.", "r²SCAN+rVV10 can choose the wrong magnetic order, or give one to a crystal that really has none."], "caution": "The crystal's structure or ground state is in some doubt; see the notes after the results.", "structure": {"cell": {"a": 8.03, "c": 14.343}, "sites": [["Cs", "4a", 0, 0, 0.25], ["Eu", "8h", 0.1579, 0.6579, 0], ["Cl", "4c", 0, 0, 0], ["Cl", "16l", 0.146, 0.646, 0.3759]], "relaxed_in": "r²SCAN+rVV10", "starting_structure": "a calculated one, made by putting other elements into a structure from the Materials Project or the Crystallography Open Database and relaxing it with the learned potential PET-OMat"}, "values": {"band_gap_eV": 3.27, "gap_type": "direct", "valence_top_at": "zone-boundary point k = (0, 0, 1)", "conduction_bottom_at": "zone-boundary point k = (0, 0, 1)", "least_direct_gap_eV": 3.27, "band_gap_with_spin_orbit_eV": null}, "ground_state": {"method": "r²SCAN+rVV10", "program": "our DFT code", "energy_above_hull_meV_per_atom": 0, "band_gap_eV": 1.11, "magnetic_order": "ferromagnetic", "kind_of_order_is_decided_in_this_method": false}, "notes_on_the_results": {"notes": ["Both edges belong to the majority spin.", "The valence bands are as high at Γ, to within 0.01 eV.", "The remaining notes are on the crystal's structure and ground state.", "The magnetic order is undecided, since the lowest states are too close to rank with confidence."]}, "run_times": {"this_property": ["Our DFT code, HSE06 single point with band energies (16 atoms, 16 k-points, bands at 4 k-points, spin-polarised): 66 s on 16 vCPUs (Intel Xeon)."]}}